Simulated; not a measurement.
{"formula": "BiF3", "space_group": "Pnma", "property": "orbital make-up of the electronic states", "method": {"name": "r²SCAN, with Löwdin's projections of the states", "program": "our DFT code", "known_error": "In our tests on 61 crystals, our DFT code and VASP agreed within 0.05 eV on a centre and 1 point on a share nine times in ten, but another choice of orbitals often changes a share by 10 to 60% of itself, and typically moves a centre by 0.1 eV, or by 0.3 for an early metal's d and 0.7 for a metal's p."}, "notes": ["Our DFT code projects the states on free atoms' orbitals, made orthogonal by Löwdin's method, and our own script averages over energy, so counts and shares are approximate.", "A shell's centre is the mean energy of the middle 80% of its filled states, over all its element's atoms, and its marks are the means around their 10% and 90% points. Its count includes its share of the bonds, so a formally empty shell has one too.", "What a shell has below the lowest energy that is counted, as in the 2s bands of N, O and F, is left out, so its count can be short.", "Energies are from the valence-band top, and states are counted down to −12 eV, or −17 for Bi 6s. A shell may have gaps between its marks, so its centre is a mean and needn't be a level. Weight in a distant band can pull a mark far out, and the centre too.", "The shares of the highest filled and the lowest empty state are means over any states that are degenerate with them. Those within 0.3 eV can differ, since a flatter band nearby can outweigh that state.", "The rest of the states lies in shells that aren't named, such as most elements' outer s, or in no orbital, as between the atoms.", "These states are calculated without spin–orbit coupling, which would split Bi 6p.", "The remaining notes are on the crystal's structure and ground state.", "A crystal with this formula and space group has been made, but this one began from another, predicted structure, and needn't have the same arrangement of atoms.", "Without spin–orbit coupling, the gap in r²SCAN of a compound of Pb, Bi or Po can be far wider than the real one, as it is in PbTe and Bi₂Te₃.", "With spin–orbit coupling a gap in r²SCAN is usually too narrow, so it needn't be nearer the real one than the gap without."], "structure": {"cell": {"a": 6.552, "b": 7.051, "c": 4.814}, "sites": [["Bi", "4c", 0.1369, 0.25, 0.0356], ["F", "4c", 0.4634, 0.25, 0.8759], ["F", "8d", 0.164, 0.5594, 0.8593]], "relaxed_in": "r²SCAN", "starting_structure": "a guess, made by putting other elements into a known structure and scaling its cell"}, "values": {"filled_shells": {"Bi 6s": {"electrons_per_atom": 1.9, "centre_eV": -6.97, "lower_mark_eV": -9.2, "upper_mark_eV": -0.4}, "Bi 6p": {"electrons_per_atom": 0.9, "centre_eV": -3.96, "lower_mark_eV": -4.7, "upper_mark_eV": -2.6}, "F 2p": {"electrons_per_atom": 5.6, "centre_eV": -2.57, "lower_mark_eV": -4.5, "upper_mark_eV": -1.2}}, "shares_within_0.3_eV_of_the_valence_band_top_percent": {"F 2p": 70, "Bi 6s": 27, "Bi 6p": 2, "the rest": 1}, "shares_within_0.3_eV_of_the_conduction_band_bottom_percent": {"Bi 6p": 78, "F 2p": 11, "Bi 6s": 1, "the rest": 11}, "shares_of_the_highest_filled_state_percent": {"F 2p": 69, "Bi 6s": 29, "Bi 6p": 1, "the rest": 1}, "shares_of_the_lowest_empty_state_percent": {"Bi 6p": 77, "F 2p": 12, "the rest": 11}}, "ground_state": {"method": "r²SCAN", "program": "our DFT code", "energy_above_hull_meV_per_atom": 0, "magnetic_order": "none"}, "notes_on_the_results": {"notes": ["The remaining notes are on the crystal's structure and ground state.", "The crystal's relaxation began in space group Pna2_1 with 16 atoms in the primitive cell, and ended within 0.03 Å of the higher symmetry of space group Pnma."]}, "run_times": {"this_property": ["Our DFT code, r²SCAN single point with density of states (16 atoms, 80 k-points, 864-point k-mesh for the density of states): 18 s on 16 vCPUs (AMD EPYC)."]}}